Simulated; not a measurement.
{"formula": "Li2IrO3", "space_group": "C2/c", "property": "orbital make-up of the electronic states", "method": {"name": "r²SCAN, with Löwdin's projections of the states", "program": "our DFT code", "known_error": "In our tests on 61 crystals, our DFT code and VASP agreed within 0.05 eV on a centre and 1 point on a share nine times in ten, but another choice of orbitals often changes a share by 10 to 60% of itself, and typically moves a centre by 0.1 eV, or by 0.3 for an early metal's d and 0.7 for a metal's p."}, "notes": ["Our DFT code projects the states on free atoms' orbitals, made orthogonal by Löwdin's method, and our own script averages over energy, so counts and shares are approximate.", "A shell's centre is the mean energy of the middle 80% of its filled states, over all its element's atoms, and its marks are the means around their 10% and 90% points. Its count includes its share of the bonds, so a formally empty shell has one too.", "What a shell has below the lowest energy that is counted, as in the 2s bands of N, O and F, is left out, so its count can be short.", "Energies are from the valence-band top, and states are counted down to −12 eV. A shell may have gaps between its marks, so its centre is a mean and needn't be a level. Weight in a distant band can pull a mark far out, and the centre too.", "The shares of the highest filled and the lowest empty state are means over any states that are degenerate with them. Those within 0.3 eV can differ, since a flatter band nearby can outweigh that state.", "The rest of the states lies in shells that aren't named, such as most elements' outer s, or in no orbital, as between the atoms. Most metals' empty p shells aren't projected on, so their neighbours' counts and shares take in part of that weight.", "These states are calculated without spin–orbit coupling, which would split Ir 5d."], "caution": "The crystal's structure or ground state is in some doubt; see the notes after the results.", "structure": {"cell": {"a": 5.875, "b": 8.089, "c": 9.289, "beta": 105.73}, "sites": [["Li", "8f", 0.0723, 0.1171, 0.4065], ["Li", "8f", 0.2453, 0.1396, 0.7444], ["Ir", "8f", 0.0762, 0.3888, 0.9234], ["O", "8f", 0.0835, 0.3621, 0.4118], ["O", "8f", 0.1019, 0.1423, 0.9203], ["O", "8f", 0.2265, 0.3909, 0.7537]], "relaxed_in": "r²SCAN", "starting_structure": "a calculated one from the Materials Project"}, "values": {"filled_shells": {"Ir 5d": {"electrons_per_atom": 6.8, "centre_eV": -3.82, "lower_mark_eV": -7.3, "upper_mark_eV": -0.4}, "O 2p": {"electrons_per_atom": 5.0, "centre_eV": -4.36, "lower_mark_eV": -7.1, "upper_mark_eV": -1.5}}, "shares_within_0.3_eV_of_the_valence_band_top_percent": {"Ir 5d": 55, "O 2p": 42, "the rest": 3}, "shares_within_0.3_eV_of_the_conduction_band_bottom_percent": {"Ir 5d": 65, "O 2p": 32, "the rest": 2}, "shares_of_the_highest_filled_state_percent": {"Ir 5d": 57, "O 2p": 42, "the rest": 2}, "shares_of_the_lowest_empty_state_percent": {"Ir 5d": 66, "O 2p": 31, "the rest": 3}}, "ground_state": {"method": "r²SCAN", "program": "our DFT code", "energy_above_hull_meV_per_atom": 0, "magnetic_order": "none"}, "notes_on_the_results": {"notes": ["The remaining notes are on the crystal's structure and ground state.", "The crystal's relaxation began in space group Fddd with 24 atoms in the primitive cell, and didn't keep that symmetry.", "In our tests on compounds of Rh, Ir, Pd, Pt or Au with oxygen or a halogen, so narrow a gap in r²SCAN was typically 45 to 65% narrower than HSE06's, which may itself be too wide."]}, "run_times": {"this_property": ["Our DFT code, r²SCAN single point with density of states (24 atoms, 196 k-points, 1,008-point k-mesh for the density of states): 6.3 min on 4 vCPUs (Intel Xeon)."]}}